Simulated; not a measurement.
{"material": "amorphous SiO₂/largely crystalline HfO₂ with an oxide layer of 75% Na and 25% In", "family": "dipole layers between amorphous silica and largely crystalline hafnia", "design": {"dopant": "In", "codopant": "Na", "share": 75}, "added_cations_1e14_per_cm2": {"In": 1.81, "Na": 5.44}, "method": "Learned potentials made this structure. NEP89 quenched the two films, and PET-MAD relaxed them, and then, with every mass set to 25 u, melted the middle of the stack at 5000 K, held it at 3200 K for 4.5 ps, cooled it to 1400 K in 9 ps and then to 100 K, and relaxed it. r²SCAN at 500 eV (PAW, Γ point, dipole correction) then relaxed it for up to 12 steps, towards 0.12 eV/Å. Atoms tagged 0 stayed where the potentials put them, and those tagged 2 moved as one body. The undoped stacks' and crystalline oxides' values were calculated beforehand in the DFT code, with the same PAW files. A threshold shift is the vacuum step of a blank, which is the same stack with a layer of HfO₂, less this stack's.", "check_against_measurements": "This method missed its check: for six elements, differences between mean shifts were 0.32 V off, where 0.25 was allowed and predicting no change gives 0.44. That supports a large change's direction, and not its size. The other quantities are unchecked. No measured shift was compared for In. No measured shift was compared for Na.", "limits": "There is no silicon channel, gate metal or fixed charge, and the layer was put at the interface by hand. The potentials have no explicit long-range electrostatics. PET-MAD's energies favour large dipoles more than r²SCAN's do, so it probably exaggerates differences between layers. The slab's free faces can set its gap. The melt's height is fixed by an assumed volume for each oxide, which the added thickness mostly repeats.", "note": "This is one small glass. Its step scatters from glass to glass by 0.6 to 1.2 V, depending on the layer, so only the mean of many is a prediction. A state's shares are as the DFT code divides it among the atoms, and another division would give other shares.", "zero_of_the_shifts": "The blank only adds HfO₂ to HfO₂, which should shift nothing, yet its vacuum step lies 0.26 ± 0.05 V from that of the stack with no layer, for an unknown cause. So the zero of these shifts is unsure by about that much, and those from the blank were mostly more negative than the measured ones.", "threshold_shift_of_all_cells_V": {"mean": -1.382, "standard_error": 0.087, "cells": 126, "mean_from_the_stack_with_no_layer": -1.115}, "r2SCAN": {"vacuum_step_hafnia_less_silica_eV": 0.137, "slab_gap_eV": 3.778, "highest_filled_state_shares": {"O": 0.94, "Si": 0.0, "Hf": 0.03, "In": 0.01, "Na": 0.01}, "lowest_empty_state_shares": {"O": 0.59, "Si": 0.11, "Hf": 0.05, "In": 0.16, "Na": 0.1}, "threshold_shift_V": -1.489, "largest_force_left_eV_per_angstrom": 0.148, "dopants": {"In": {"effective_coordination_number": 4.44, "oxygen_bond_angstrom": 2.108, "share_of_its_oxygens_on_Si": 0.22, "share_of_its_oxygens_on_Hf": 0.78}, "Na": {"effective_coordination_number": 4.06, "oxygen_bond_angstrom": 2.398, "share_of_its_oxygens_on_Si": 0.65, "share_of_its_oxygens_on_Hf": 0.43}}, "Si_O_Si_bridges": 45, "oxygens_on_one_Si": 6, "O_O_bonds": 0}, "structure_from_the_learned_potentials": {"cell_angstrom": [10.5, 10.5, 28.0], "elements": "O O O O Si O O Si O Si O Si O O O O O Si Si O O Si Si Si O Si O O O Si O O O Si Si O O O Si O Si O O Si O Si O O Si O O O O O Si O O O O O O Si O Si Si O O O Si O O Si O O Hf O O O O O Hf O Hf Hf O O O Hf Hf O Hf Hf O O Hf Hf O O O O O O O O O Hf O O Hf Hf O O O O O O O Hf O O O Hf Hf Hf O Hf Hf O O O Hf O O O Hf O O O Hf O Hf O Hf O In O Na Na O Na O O O O In Na Na Na", "tags": "11101010110011101010101001111111010100000111000000000001100111001111000111221212221211212222211111112212122121221211212111211122221221122111212211111111111111", "positions_angstrom": [[2.686, 5.921, 11.503], [8.028, 8.321, 9.621], [9.74, 2.284, 11.833], [5.884, 2.443, 5.388], [0.509, 2.832, 10.942], [0.564, 1.267, 5.303], [0.296, 1.966, 15.558], [8.22, 1.629, 8.188], [8.044, 6.623, 12.744], [3.673, 5.446, 10.421], [4.979, 0.571, 7.154], [3.121, 4.092, 7.571], [5.71, 9.721, 11.88], [0.189, 8.941, 9.639], [9.357, 8.73, 11.975], [8.508, 2.124, 5.149], [5.748, 5.62, 13.498], [9.2, 8.319, 5.765], [1.328, 8.041, 8.883], [8.0, 7.351, 5.159], [5.684, 0.944, 9.745], [5.835, 0.018, 8.407], [7.298, 5.789, 13.954], [1.862, 1.843, 8.665], [3.276, 1.653, 5.519], [4.291, 7.826, 8.951], [8.238, 2.364, 9.642], [3.22, 4.967, 8.91], [10.293, 6.405, 11.55], [10.284, 5.787, 10.06], [7.842, 4.283, 14.125], [0.91, 6.502, 9.15], [7.012, 6.582, 7.436], [9.532, 7.276, 12.701], [3.934, 6.487, 6.058], [2.833, 8.371, 9.443], [9.583, 1.3, 7.385], [5.411, 6.386, 5.364], [4.66, 1.943, 6.338], [0.157, 7.94, 5.116], [6.974, 6.236, 5.835], [8.862, 0.147, 10.466], [3.172, 1.941, 9.622], [8.476, 1.578, 11.064], [1.915, 0.639, 7.574], [9.534, 1.0, 5.782], [1.792, 3.168, 7.703], [2.84, 7.321, 5.199], [8.152, 7.243, 8.397], [7.395, 0.229, 8.0], [2.162, 9.77, 5.313], [4.149, 7.168, 7.5], [7.429, 4.682, 5.517], [3.195, 5.057, 6.283], [1.643, 8.293, 5.696], [4.439, 1.632, 11.942], [4.798, 6.662, 10.015], [9.048, 9.944, 5.514], [7.467, 2.858, 7.43], [10.352, 7.438, 14.08], [4.375, 3.976, 10.877], [5.697, 0.679, 11.396], [4.41, 3.12, 7.427], [1.981, 0.748, 5.928], [3.479, 2.611, 11.084], [0.641, 1.766, 9.713], [5.387, 9.012, 8.771], [8.873, 5.976, 9.207], [7.337, 3.072, 5.822], [9.196, 7.953, 7.368], [1.437, 8.235, 7.293], [9.258, 9.105, 10.408], [4.052, 3.123, 15.32], [0.473, 8.607, 19.266], [2.154, 0.538, 22.456], [0.401, 6.937, 22.88], [7.36, 3.324, 19.255], [2.157, 9.785, 20.872], [0.45, 3.298, 19.243], [5.654, 9.792, 20.868], [9.153, 0.539, 22.454], [5.654, 7.265, 21.069], [9.203, 9.442, 18.682], [5.654, 0.542, 22.452], [7.326, 5.869, 18.827], [7.759, 1.801, 15.633], [5.654, 2.015, 21.062], [7.241, 2.077, 17.526], [7.405, 8.379, 21.352], [7.404, 4.496, 22.825], [5.653, 5.791, 22.457], [0.405, 3.124, 21.354], [3.905, 4.496, 22.829], [0.234, 4.895, 15.062], [7.313, 7.132, 17.176], [0.652, 2.159, 17.523], [2.485, 1.153, 17.93], [3.753, 6.019, 18.738], [0.182, 5.817, 19.098], [5.513, 5.982, 16.949], [0.404, 4.494, 22.825], [9.154, 7.26, 21.059], [7.691, 0.351, 18.428], [7.407, 6.939, 22.879], [7.385, 8.47, 19.182], [7.405, 3.129, 21.351], [2.154, 7.257, 21.066], [0.126, 4.227, 10.258], [3.903, 8.377, 21.356], [9.091, 4.684, 18.78], [7.404, 9.747, 22.827], [0.402, 9.744, 22.823], [5.654, 8.495, 17.158], [2.154, 2.007, 21.064], [5.307, 0.987, 17.704], [3.899, 8.94, 19.174], [3.902, 6.937, 22.884], [5.556, 4.843, 18.752], [9.155, 2.01, 21.064], [9.054, 8.382, 16.97], [3.983, 3.403, 19.157], [1.924, 5.01, 18.749], [3.903, 3.128, 21.354], [3.676, 7.359, 17.081], [8.993, 5.723, 16.98], [2.028, 9.791, 18.625], [2.153, 5.788, 22.457], [5.653, 4.543, 20.87], [3.903, 1.688, 22.88], [3.905, 9.746, 22.829], [3.924, 2.495, 17.313], [7.403, 1.689, 22.877], [9.151, 9.788, 20.869], [5.773, 3.497, 17.236], [5.774, 9.762, 18.676], [9.155, 4.537, 20.868], [0.404, 1.686, 22.883], [2.468, 8.94, 16.95], [0.019, 6.551, 16.033], [0.066, 0.303, 18.038], [9.154, 5.79, 22.451], [9.175, 3.08, 17.434], [0.405, 8.374, 21.351], [2.156, 4.536, 20.873], [9.258, 3.374, 15.264], [7.438, 6.792, 15.206], [9.4, 0.029, 15.491], [2.136, 6.824, 13.378], [7.079, 1.574, 11.882], [5.847, 7.578, 12.059], [1.962, 2.858, 11.737], [1.704, 6.4, 17.121], [2.117, 3.632, 17.219], [3.516, 6.725, 15.214], [4.706, 5.064, 15.189], [6.254, 2.471, 14.024], [6.116, 3.582, 9.276], [1.876, 3.348, 14.664]]}, "structure_after_r2SCAN": {"cell_angstrom": [10.5, 10.5, 28.0], "elements": "O O O O Si O O Si O Si O Si O O O O O Si Si O O Si Si Si O Si O O O Si O O O Si Si O O O Si O Si O O Si O Si O O Si O O O O O Si O O O O O O Si O Si Si O O O Si O O Si O O Hf O O O O O Hf O Hf Hf O O O Hf Hf O Hf Hf O O Hf Hf O O O O O O O O O Hf O O Hf Hf O O O O O O O Hf O O O Hf Hf Hf O Hf Hf O O O Hf O O O Hf O O O Hf O Hf O Hf O In O Na Na O Na O O O O In Na Na Na", "tags": "11101010110011101010101001111111010100000111000000000001100111001111000111221212221211212222211111112212122121221211212111211122221221122111212211111111111111", "positions_angstrom": [[2.63, 5.852, 11.467], [7.983, 8.344, 9.566], [9.702, 2.274, 11.819], [5.884, 2.443, 5.388], [0.473, 2.812, 10.915], [0.564, 1.267, 5.303], [-0.117, 1.7, 14.959], [8.22, 1.629, 8.188], [8.01, 6.23, 12.352], [3.692, 5.426, 10.431], [4.979, 0.571, 7.154], [3.121, 4.092, 7.571], [5.546, 9.658, 11.872], [0.166, 8.852, 9.674], [9.137, 8.625, 11.952], [8.508, 2.124, 5.149], [5.43, 5.522, 12.825], [9.2, 8.319, 5.765], [1.325, 8.002, 8.881], [8.0, 7.351, 5.159], [5.667, 0.921, 9.741], [5.835, 0.018, 8.407], [6.932, 5.63, 13.43], [1.862, 1.843, 8.665], [3.276, 1.653, 5.519], [4.294, 7.812, 8.968], [8.223, 2.338, 9.65], [3.228, 4.952, 8.907], [10.354, 6.472, 11.459], [10.303, 5.774, 10.009], [7.289, 4.099, 13.782], [0.924, 6.444, 9.061], [7.012, 6.582, 7.436], [9.334, 7.115, 12.567], [3.934, 6.487, 6.058], [2.821, 8.347, 9.446], [9.583, 1.3, 7.385], [5.411, 6.386, 5.364], [4.66, 1.943, 6.338], [0.157, 7.94, 5.116], [6.974, 6.236, 5.835], [8.929, 0.125, 10.457], [3.16, 1.896, 9.618], [8.454, 1.524, 11.057], [1.915, 0.639, 7.574], [9.534, 1.0, 5.782], [1.792, 3.168, 7.703], [2.84, 7.321, 5.199], [8.152, 7.243, 8.397], [7.395, 0.229, 8.0], [2.162, 9.77, 5.313], [4.149, 7.168, 7.5], [7.429, 4.682, 5.517], [3.195, 5.057, 6.283], [1.643, 8.293, 5.696], [4.414, 1.598, 11.919], [4.782, 6.634, 9.998], [9.048, 9.944, 5.514], [7.467, 2.858, 7.43], [10.039, 7.297, 13.989], [4.354, 3.927, 10.843], [5.646, 0.607, 11.372], [4.41, 3.12, 7.427], [1.981, 0.748, 5.928], [3.459, 2.585, 11.068], [0.615, 1.761, 9.681], [5.37, 9.011, 8.74], [8.881, 5.978, 9.184], [7.337, 3.072, 5.822], [9.196, 7.953, 7.368], [1.437, 8.235, 7.293], [9.209, 9.055, 10.401], [3.649, 3.027, 14.681], [0.035, 8.302, 18.642], [1.718, 0.266, 21.81], [-0.035, 6.664, 22.234], [6.919, 3.031, 18.617], [1.721, 9.512, 20.226], [0.042, 3.076, 18.605], [5.218, 9.52, 20.222], [8.717, 0.267, 21.808], [5.218, 6.992, 20.423], [8.773, 9.166, 18.088], [5.218, 0.269, 21.807], [6.888, 5.592, 18.28], [7.387, 1.472, 15.048], [5.218, 1.742, 20.417], [6.813, 1.76, 16.9], [6.969, 8.106, 20.706], [6.968, 4.224, 22.179], [5.217, 5.519, 21.811], [-0.031, 2.852, 20.708], [3.469, 4.223, 22.183], [-0.223, 4.657, 14.646], [6.88, 6.854, 16.602], [0.229, 1.86, 16.901], [2.071, 0.849, 17.257], [3.4, 5.742, 18.209], [-0.237, 5.534, 17.929], [5.1, 5.686, 16.353], [-0.032, 4.222, 22.179], [8.718, 6.988, 20.413], [7.246, 0.058, 17.84], [6.971, 6.666, 22.233], [6.942, 8.187, 18.541], [6.969, 2.856, 20.705], [1.718, 6.985, 20.42], [0.083, 4.209, 10.245], [3.467, 8.104, 20.71], [8.604, 4.367, 18.112], [6.968, 9.474, 22.181], [-0.034, 9.471, 22.177], [5.251, 8.257, 16.534], [1.718, 1.735, 20.418], [4.88, 0.689, 17.019], [3.462, 8.639, 18.488], [3.466, 6.665, 22.238], [5.15, 4.545, 18.127], [8.719, 1.738, 20.419], [8.707, 7.961, 16.474], [3.511, 3.124, 18.485], [1.616, 4.666, 18.06], [3.467, 2.855, 20.708], [3.323, 7.157, 16.554], [8.331, 5.33, 16.289], [1.572, 9.518, 17.989], [1.717, 5.515, 21.812], [5.217, 4.27, 20.224], [3.467, 1.415, 22.234], [3.469, 9.473, 22.183], [3.517, 2.219, 16.639], [6.967, 1.416, 22.232], [8.715, 9.515, 20.223], [5.361, 3.184, 16.608], [5.355, 9.508, 18.048], [8.719, 4.265, 20.222], [-0.032, 1.413, 22.237], [1.918, 8.586, 16.353], [-0.365, 6.216, 15.824], [-0.365, 0.006, 17.419], [8.718, 5.518, 21.806], [8.745, 2.744, 16.86], [-0.031, 8.101, 20.705], [1.72, 4.264, 20.227], [8.824, 3.124, 14.702], [6.892, 6.776, 14.572], [9.094, -0.344, 14.807], [1.714, 6.851, 13.138], [7.056, 1.444, 11.852], [4.968, 7.855, 12.978], [1.927, 2.826, 11.702], [1.623, 5.952, 16.386], [1.71, 3.295, 16.566], [3.435, 6.854, 14.561], [4.284, 4.982, 14.487], [5.768, 2.348, 13.76], [6.266, 3.772, 9.413], [1.445, 3.215, 14.162]]}, "run_times": ["melt and quench of 2 cells with the learned potential PET-MAD, 64 runs (158 atoms): 2,750 to 7,012 s each on 4 vCPUs (AMD EPYC, Intel Xeon).", "r²SCAN relaxation, 126 runs (158 atoms): 117 to 786 s each on 16 vCPUs (AMD EPYC, Intel Xeon).", "HSE06 single point, 4 runs (158 atoms): 365 to 646 s each on 16 vCPUs (AMD EPYC)."]}